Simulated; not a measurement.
{"formula": "Y3Au3Bi4", "space_group": "I-43d", "property": "point defect", "of": {"defect": "interstitial Au"}, "method": {"name": "DD-RSH-CAM supercell at one k-point, with the atoms held where r²SCAN+rVV10 left them after a search in PBEsol, and corrected for its size", "program": "VASP 6.6.1, with our DFT code for the band gap and the permittivities, and pydefect 0.10.1 for the correction"}, "notes": ["Charges from +3 to −1 were calculated, in a supercell of 60 atoms whose images lie 10.1 Å apart. There, at one mean-value k-point, away from Γ, VASP relaxed ten defect structures with PBEsol, and then, with r²SCAN+rVV10, the best at each charge that the defect held. A relaxation stops, often at its first step in the second functional, once it is predicted to gain under 4 meV more in the first or 8 meV in the second, and that gain is counted. One that runs out of steps may have up to 50 meV left. The size correction (after Kumagai and Oba) uses a static permittivity of 38.", "Where Au has a partly filled d or f shell, its levels are less sure, since its structures and spins come from semilocal functionals, and a hybrid too can misplace such a shell.", "Only its likeliest places were calculated, so a lower one may have been missed. Only the nearest neighbours are listed, so longer bonds may be left out.", "A shallow level's depth isn't the hybrid's own, since the model takes its mass and permittivity from the study in r²SCAN.", "The remaining notes are on the crystal's structure and ground state.", "Without spin–orbit coupling, the gap in r²SCAN+rVV10 of a compound of Pb, Bi or Po can be far wider than the real one, as it is in PbTe and Bi₂Te₃.", "With spin–orbit coupling a gap in r²SCAN+rVV10 is usually too narrow, so it needn't be nearer the real one than the gap without."], "caution": "The crystal's structure or ground state is in some doubt; see the notes after the results.", "values": {"host_band_gap_eV": 0.6, "stable_charges": [1, 0], "transition_levels": [{"charges": "+1/0", "above_valence_band_eV": 0.6, "below_conduction_band_eV": 0.0, "kind": "shallow donor"}]}, "structure": {"cell": {"a": 10.061}, "sites": [["Y", "12a", 0.375, 0, 0.25], ["Au", "12b", 0.875, 0, 0.25], ["Bi", "16c", 0.0904, 0.0904, 0.0904]], "relaxed_in": "r²SCAN+rVV10", "starting_structure": "a calculated one from the Alexandria database"}, "ground_state": {"method": "r²SCAN+rVV10", "program": "our DFT code", "energy_above_hull_meV_per_atom": 0, "magnetic_order": "none"}, "notes_on_the_results": {"notes": ["VASP then ran DD-RSH-CAM on two of the defect's structures and on the perfect cell, with the atoms held. Those are the states that were stable in r²SCAN or might become so, with any other spin that lay lowest in PBEsol but that neither of the two could hold, and the hybrid hasn't tested any other charge. The valence-band top is the perfect cell's highest level, moved by r²SCAN's step from its k-point to the true top, and the gap of 0.6 eV is DD-RSH-CAM's by our DFT code. These values leave out spin–orbit coupling, which narrows the ground state's gap by 0.18 eV. DD-RSH-CAM's share of exact exchange falls from 100% at short range to 3% at long range, which is the inverse of the crystal's electronic permittivity, and is half way between at 0.4 Å. Where a band edge is made of d levels whose shell isn't full, DD-RSH-CAM's gap can be far too wide: by 1 to 3 eV in the monoxides from MnO to NiO (Liu et al., 2020, J. Phys.: Condens. Matter 32, 015502). In our tests it is 0.7 eV too wide in TiO₂, whose shell is empty, and in LiCoO₂, whose cobalt has no moment, it is 6.5 eV where HSE06 gives 4.2.", "As the Fermi level rises through the gap, the defect's charge goes from +1 to 0. (+1/0) is shallow: no deeper state of its electron was found, and a hydrogen-like model with a calculated band mass of 0.19 free-electron masses binds it by under 0.01 eV. No negative state was found to be stable in the gap.", "Counting from the valence-band top, the study from r²SCAN+rVV10's energies, in HSE06's gap of 0.7 eV, has (+1/0) shallow, under 0.01 eV from the conduction-band bottom by a hydrogen-like model.", "At a charge of +1, it has 2 Bi at 2.69 to 2.73 Å, 3 Y at 2.90 Å and 3 Au at 2.95 Å.", "The remaining notes are on the crystal's structure and ground state.", "The ground state's band edges weren't searched for again with spin–orbit coupling, so its gap with that may be too wide."], "on_the_method": {"known_error": "This sort of defect wasn't checked systematically, but donors' levels deeper than 0.1 eV were 0.4 eV from measured ones on average, and anion vacancies' 0.2 eV."}}, "run_times": {"this_property": ["Our DFT code, r²SCAN DFPT permittivity and Born charges with their ground state (20 atoms, 5×5×5 k-mesh, further k-points of its own for the field's response): 95 s on 16 vCPUs (AMD EPYC).", "Our DFT code, RPA@r²SCAN dielectric matrix at one q-point with its ground state (20 atoms, 1 k-point, 2,124 empty bands, 100 eV screening cutoff): 71 s on 16 vCPUs (AMD EPYC).", "Our DFT code, DD-RSH-CAM single point (20 atoms, 3×3×3 k-mesh): 2.2 min on 16 vCPUs (AMD EPYC).", "Our DFT code, DD-RSH-CAM's screened stand-in single point with band energies (20 atoms, 3×3×3 k-mesh, bands at 3 k-points): 3.3 min on 16 vCPUs (AMD EPYC).", "Our DFT code, r²SCAN single point, 2 runs (20 atoms): 17 s (3×3×3 k-mesh) and 31 s (5×5×5 k-mesh) on 4 vCPUs (AMD EPYC).", "Our DFT code, r²SCAN single point with band energies, 3 runs (20 atoms, 4×4×4 k-mesh): from 13 s (bands at 20 k-points) to 18 s (bands at 19 k-points) on 16 vCPUs (AMD EPYC), summing to 47 s.", "Our DFT code, r²SCAN single point with band energies (20 atoms, 32 k-points, bands at 4 k-points): 23 s on 4 vCPUs (AMD EPYC).", "Our DFT code, HSE06 single point with band energies (20 atoms, 3×3×3 k-mesh, bands at 3 k-points): 2.8 min on 16 vCPUs (AMD EPYC).", "Our DFT code, r²SCAN DFPT Γ-point phonons, permittivity and Born charges with their ground state (20 atoms, 5×5×5 k-mesh, further k-points of its own for the field's response): 4.3 min on 16 vCPUs (AMD EPYC).", "pydefect, finite-size charge corrections, 11 runs: 2 to 4 s each on 4 vCPUs (AMD EPYC), summing to 28 s.", "Its runs, timed or not, include those on the perfect crystal, and the semilocal search for the defect's structures."]}}